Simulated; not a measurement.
{"title": "Ge₂H₆(g) + H* → GeH₃* + GeH₄(g), at a surface Si atom on H-covered Si(001)-2×1, with one P atom just under the site", "sort": "exchange with a surface group", "process": "epitaxy on Si from the vapour, or its doping, pretreatment or contamination", "equation": "Ge₂H₆(g) + H* → GeH₃* + GeH₄(g)", "surface": "H-covered Si(001)-2×1, with one P atom just under the site: rows of dimers, eight to a cell. Each dangling bond bears H. The site is a surface Si atom. In the equation, * marks a group on the surface.", "molecules": ["digermane"], "series": [{"series": "exchange with a surface group, as a guest atom changes (reaction: Ge₂H₆(g) + H* → GeH₃* + GeH₄(g); crystal: Si; face: (001)-2×1; cover of the other sites: H; at a surface Si atom)", "what_changes": "a guest atom", "here": "with one P atom just under the site"}, {"series": "exchange with a surface group, as the reaction changes (crystal: Si; face: (001)-2×1; cover of the other sites: H; a guest atom: with one P atom just under the site; at a surface Si atom)", "what_changes": "the reaction", "here": "Ge₂H₆(g) + H* → GeH₃* + GeH₄(g)"}], "method": {"slab": "The slab has 7 atomic layers, and was built at the bulk's r²SCAN+rVV10 lattice constants. Its lowest two layers are held, as is the underside's ending of H. The top's reconstruction and cover were chosen, and weren't tested against others. For this record DFT relaxed all but the 64 held atoms of the slab's 160 (Si₁₁₁PH₄₈), in a periodic cell of 15.37 by 15.37 Å at 90° (2.36 nm²) that is 27.5 Å high.", "dft": "Plane-wave PAW DFT in our DFT code, with a cutoff of 510 eV (around which the plane waves fade out), the single k-point (0.25, 0.25), Gaussian smearing of 0.02 eV and a dipole correction. Each gas is one molecule in a box, at the same cutoff. Structures were converged on r²SCAN+rVV10's own forces, to 0.03 eV/Å unless a doubt says otherwise, by our optimiser, in which a learned potential only chooses the next point. Each energy is then a single point with a search for lower electronic states, magnetic ones included. The values in HSE06-D3(BJ), rev-vdW-DF2 and RPBE are such single points on r²SCAN+rVV10's structures, and not those methods' own minima or saddles. RPBE has no dispersion term, so can put a state that dispersion binds, as it does a large adsorbed molecule, far too high.", "search": "Paths were searched with the potential PET-MAD (PET-MAD-S 1.6, learned from r²SCAN without spin), with D3(BJ) added. From 2 choices of reacting atoms it relaxed 112 poses with the bonds half made, tried to climb from 17 of them to saddles, and drove the bonds from 10 other starts, and found 5 paths, repeats included. The choices were of these sorts: the two bonds swap partners; the molecule's Ge atom gives one of its own H atoms to the leaving group, and takes the surface's. 3 of the lowest paths were then tried in DFT. The record gives one that runs downhill from the gas if there is one, and otherwise the lowest, preferring those without side reactions. Each saddle has a negative curvature in DFT, and was followed down on both sides. A lower path, or another reaction altogether, may exist. Any barrier between the gas and the path's start wasn't searched for in DFT.", "zero_point_terms": "They are harmonic, from the vibrations of 14 atoms at and around the reacting bonds, with all the others held. Each is for r²SCAN+rVV10's own states, and needn't suit a method whose value is between others.", "warnings": "The optimiser's points go through the program's interface for dynamics, which can warn of a trajectory's energy whenever the search jumps to an unrelated structure. A real change of electronic state at a given structure shows against its single point, and is then listed as a doubt."}, "known_errors": ["This sort of step hasn't been checked against measurements. Where 17 of our saddles' energies from the gas were set against experiments, mostly for small molecules on silicon and metals, r²SCAN+rVV10 was off by 0.38 eV on average (70% of their mean size), and too low in 16. On the same structures the error was 0.30 eV (55%) in rev-vdW-DF2, 0.28 eV (51%) in RPBE.", "In 94 random steps of this kind, a second search with two to four times the tries found a path more than 0.1 eV lower, or one with no barrier, in 6, where barriers averaged 1.0 eV. Six slower ones hadn't ended, and neither search can find a mechanism that wasn't among its routes.", "On our structures, mostly of non-metals, VASP's single points repeated 133 of r²SCAN+rVV10's barriers to 0.008 eV on average (1% of their mean size), and 159 reaction energies to 0.012 eV (1%). A finer k-mesh moved such values by under 0.01 eV on average (under 1%), and by 0.17 eV at most.", "Energies are electronic ones, extrapolated to no smearing, with no zero-point, thermal or entropy terms and no spin–orbit coupling. They hold for this slab and coverage, and the slab's size wasn't varied for this case."], "doubts": ["Some of these results are doubtful; see the notes after them."], "reacting_bonds": {"site_and_mechanism": "the two bonds swap partners", "bonds_to_form": ["Ge161–Si11", "Ge162–H159"], "bonds_to_break": ["Ge161–Ge162", "Si11–H159"]}, "outcome": "One saddle was found on the path.", "values": [{"quantity": "barrier", "definition": "The energy of the saddle less that of the path's start.", "eV": null}, {"quantity": "saddle's energy from the gas", "definition": "The energy of the saddle less that of the reactants apart. It's negative where the saddle lies below the gas's level.", "eV": null}, {"quantity": "reverse barrier", "definition": "The energy of the saddle less that of the path's end.", "eV": null}, {"quantity": "largest rise", "definition": "Each method's own largest rise from one state to a later one, between the reactants and the products, among the states that it calculated. In r²SCAN+rVV10 it's from the path's start to the saddle.", "eV": null}, {"quantity": "adsorption energy", "definition": "The energy of the path's start less that of the reactants apart. It's negative where the gas binds, before it reacts. Only places near the reacting sites were searched.", "eV": {"r²SCAN+rVV10": -0.33, "HSE06-D3(BJ)": -0.52, "rev-vdW-DF2": -0.33, "RPBE": 0.38}, "agreement": "The slab's 3 methods with dispersion agree on the sign, and span 0.19 eV, or 58% of r²SCAN+rVV10's value. RPBE, without dispersion, has the opposite sign to r²SCAN+rVV10.", "zero_point_term_to_add_eV": {"r²SCAN+rVV10": 0.03}}, {"quantity": "reaction energy", "definition": "The energy of the products apart less that of the reactants apart. It's negative where the step releases energy. The surface after was relaxed from this path's end, and may not be in its lowest form.", "eV": {"r²SCAN+rVV10": -0.14, "HSE06-D3(BJ)": -0.25, "rev-vdW-DF2": -0.15, "RPBE": 0.1}, "agreement": "The slab's 3 methods with dispersion agree on the sign, and span 0.11 eV, or 79% of r²SCAN+rVV10's value. RPBE, without dispersion, has the opposite sign to r²SCAN+rVV10.", "zero_point_term_to_add_eV": {"r²SCAN+rVV10": -0.02}}, {"quantity": "reaction energy before anything leaves", "definition": "The energy of the path's end less that of the reactants apart.", "eV": {"r²SCAN+rVV10": -0.35, "HSE06-D3(BJ)": -0.58, "rev-vdW-DF2": -0.37, "RPBE": 0.3}, "agreement": "The slab's 3 methods with dispersion agree on the sign, and span 0.23 eV, or 66% of r²SCAN+rVV10's value. RPBE, without dispersion, has the opposite sign to r²SCAN+rVV10.", "zero_point_term_to_add_eV": {"r²SCAN+rVV10": 0.01}}, {"quantity": "desorption energy of what leaves", "definition": "The energy of the products apart less that of the path's end. It includes the surface's relaxation afterwards, and no barrier to it was searched for.", "eV": {"r²SCAN+rVV10": 0.21, "HSE06-D3(BJ)": 0.33, "rev-vdW-DF2": 0.21, "RPBE": -0.2}, "agreement": "The slab's 3 methods with dispersion agree on the sign, and span 0.12 eV, or 57% of r²SCAN+rVV10's value. RPBE, without dispersion, has the opposite sign to r²SCAN+rVV10.", "zero_point_term_to_add_eV": {"r²SCAN+rVV10": -0.03}}], "notes": ["No rate is given, since the barrier or the vibrations that were calculated don't support one.", "HSE06-D3(BJ)'s values are less sure, since the program warned of the surface before the step, the path's start, the path's end and the surface after the step (gap may close)."], "states": {"about": "All of these are r²SCAN+rVV10's, unless a key names another method. An atom's number is its place in the cell, and a bonded neighbour is any atom within about 1.3 times the sum of the covalent radii, which at a saddle can be a mere contact. Energies count from the surface before the step, with any arriving gas far away. An imaginary wavenumber is from DFT's curvature along a direction that the optimiser's model gave, so its size is a lower limit. Stiff vibrations are the harmonic ones above 1300 cm⁻¹, of the atoms around the reacting bonds alone. Bader's charges are left out where their basins were doubtful, and on a slab with covalent bonds between like atoms, where their signs can mislead. Löwdin's are on another scale, and are too positive by the electrons that their orbitals miss, as their mean shows. Atoms' moments are Hirshfeld's. A slab's gap and edges are those of the whole thin slab at its k-points, surface states and underside included, so they aren't the material's own. Those points omit Γ, so they can overstate even the slab's gap, and serve only to compare states. Where a molecule has no bound empty level, its LUMO is a state of its box. The dipole is the whole cell's, and is positive where its positive end is on top.", "in_order": [{"state": "the surface before the step", "is": "a minimum", "lengths_Å": {"Si11–H159": 1.49}, "stiff_vibrations_per_cm": [2154, 2163], "bonded_neighbours_Å": {"Si11": "H159 1.49, P23 2.32, Si27 2.33, Si12 2.39", "H159": "Si11 1.49"}, "loewdin_charges_e": {"Si11": 0.22, "H159": -0.05, "mean of all atoms": 0.04}, "moments_muB": {"cell": 1.0}, "gap_eV": {"r²SCAN+rVV10": 0.14, "HSE06-D3(BJ)": 0.3}, "band_edges_from_the_vacuum_eV": {"r²SCAN+rVV10": {"highest_filled": -3.57, "lowest_empty": -3.43}, "HSE06-D3(BJ)": {"highest_filled": -3.53, "lowest_empty": -3.23}}, "dipole_e_Å": 0.26}, {"state": "the arriving gas", "is": "a molecule of Ge₂H₆", "lengths_Å": {"Ge161–Ge162": 2.4}, "stiff_vibrations_per_cm": [2136, 2141, 2145, 2146, 2155, 2156], "bonded_neighbours_Å": {"Ge161": "H168 1.52, H167 1.52, H166 1.52, Ge162 2.40", "Ge162": "H164 1.52, H165 1.52, H163 1.52, Ge161 2.40"}, "loewdin_charges_e": {"Ge161": 0.28, "Ge162": 0.28, "mean of all atoms": 0.04}, "homo_lumo_gap_eV": {"r²SCAN+rVV10": 6.99, "HSE06-D3(BJ)": 7.16}}, {"state": "the path's start", "is": "a minimum", "energy_eV": -0.33, "lengths_Å": {"Ge161–Si11": 4.07, "Ge162–H159": 2.86, "Ge161–Ge162": 2.41, "Si11–H159": 1.49}, "stiff_vibrations_per_cm": [2106, 2115, 2127, 2134, 2137, 2141, 2153, 2176], "bonded_neighbours_Å": {"Si11": "H159 1.49, P23 2.33, Si27 2.33, Si12 2.38", "H159": "Si11 1.49", "Ge161": "H167 1.53, H168 1.53, H166 1.53, Ge162 2.41", "Ge162": "H165 1.53, H164 1.53, H163 1.53, Ge161 2.41"}, "loewdin_charges_e": {"Si11": 0.23, "H159": -0.07, "Ge161": 0.25, "Ge162": 0.25, "mean of all atoms": 0.04}, "moments_muB": {"cell": 1.0}, "gap_eV": {"r²SCAN+rVV10": 0.14, "HSE06-D3(BJ)": 0.3}, "dipole_e_Å": 0.26}, {"state": "the saddle", "is": "a saddle", "energy_eV": 1.72, "lengths_Å": {"Ge161–Si11": 3.78, "Ge162–H159": 1.67, "Ge161–Ge162": 2.81, "Si11–H159": 2.08}, "angles_deg": {"Ge162–Ge161–Si11": 67, "H159–Si11–Ge161": 40, "Ge161–Ge162–H159": 64, "Si11–H159–Ge162": 166}, "imaginary_wavenumber_per_cm": 326, "stiff_vibrations_per_cm": [1907, 2005, 2046, 2065, 2072, 2120, 2152], "bonded_neighbours_Å": {"Si11": "P23 2.35, Si27 2.40, Si12 2.45", "H159": "Ge162 1.67", "Ge161": "H168 1.54, H167 1.54, H166 1.54, Ge162 2.81", "Ge162": "H164 1.53, H165 1.53, H163 1.57, H159 1.67, Ge161 2.81"}, "loewdin_charges_e": {"Si11": -0.03, "H159": -0.04, "Ge161": 0.2, "Ge162": 0.25, "mean of all atoms": 0.04}, "moments_muB": {"cell": 1.0, "Ge161": 0.4}, "gap_eV": {"r²SCAN+rVV10": 0.55, "HSE06-D3(BJ)": 0.9}, "dipole_e_Å": -0.17}, {"state": "the path's end", "is": "a minimum", "energy_eV": -0.35, "lengths_Å": {"Ge161–Si11": 2.38, "Ge162–H159": 1.52, "Ge161–Ge162": 5.21, "Si11–H159": 5.64}, "stiff_vibrations_per_cm": [2113, 2133, 2141, 2144, 2153, 2159, 2167, 2168], "bonded_neighbours_Å": {"Si11": "P23 2.33, Si27 2.34, Si12 2.39, Ge161 2.38", "H159": "Ge162 1.52", "Ge161": "H167 1.53, H168 1.53, H166 1.53, Si11 2.38", "Ge162": "H159 1.52, H165 1.52, H164 1.52, H163 1.52"}, "loewdin_charges_e": {"Si11": 0.1, "H159": -0.04, "Ge161": 0.24, "Ge162": 0.36, "mean of all atoms": 0.04}, "moments_muB": {"cell": 1.0}, "gap_eV": {"r²SCAN+rVV10": 0.14, "HSE06-D3(BJ)": 0.3}, "dipole_e_Å": 0.28}, {"state": "the surface after the step", "is": "a minimum", "lengths_Å": {"Ge161–Si11": 2.38}, "stiff_vibrations_per_cm": [2111, 2132, 2139, 2152], "bonded_neighbours_Å": {"Si11": "P23 2.33, Si27 2.34, Si12 2.39, Ge161 2.38", "Ge161": "H167 1.53, H168 1.53, H166 1.53, Si11 2.38"}, "loewdin_charges_e": {"Si11": 0.1, "Ge161": 0.24, "mean of all atoms": 0.04}, "moments_muB": {"cell": 1.0}, "gap_eV": {"r²SCAN+rVV10": 0.14, "HSE06-D3(BJ)": 0.3}, "band_edges_from_the_vacuum_eV": {"r²SCAN+rVV10": {"highest_filled": -3.56, "lowest_empty": -3.42}, "HSE06-D3(BJ)": {"highest_filled": -3.52, "lowest_empty": -3.22}}, "dipole_e_Å": 0.27}, {"state": "the leaving gas", "is": "a molecule of GeH₄", "lengths_Å": {"Ge162–H159": 1.52}, "stiff_vibrations_per_cm": [2164, 2174, 2175, 2176], "bonded_neighbours_Å": {"H159": "Ge162 1.52", "Ge162": "H165 1.52, H159 1.52, H163 1.52, H164 1.52"}, "loewdin_charges_e": {"H159": -0.04, "Ge162": 0.39, "mean of all atoms": 0.04}, "homo_lumo_gap_eV": {"r²SCAN+rVV10": 8.5, "HSE06-D3(BJ)": 8.66}}]}, "structures": {"about": "Positions in Å of the reacting groups and the atoms that hold them, with the vacuum along +z. The slab is periodic in its plane, so two bonded atoms may be printed a cell apart. The minima and saddles are r²SCAN+rVV10's.", "the path's start": "Si11 8.44 7.67 14.84; Si12 10.82 7.69 14.92; P23 7.85 5.76 13.66; Si27 7.79 9.62 13.74; H159 7.87 7.44 16.20; Ge161 5.88 8.83 17.78; Ge162 5.71 6.43 17.78; H163 5.68 5.89 16.35; H164 6.91 5.80 18.49; H165 4.43 5.98 18.48; H166 5.85 9.37 16.35; H167 4.71 9.45 18.54; H168 7.19 9.28 18.43", "the saddle": "Si11 8.26 7.59 15.15; Si12 10.70 7.67 14.98; P23 7.84 5.81 13.68; Si27 7.79 9.52 13.80; H159 6.81 7.06 16.54; Ge161 6.03 9.18 17.75; Ge162 5.93 6.38 17.80; H163 5.99 4.94 17.17; H164 6.81 6.28 19.04; H165 4.45 6.46 18.19; H166 5.73 9.52 16.27; H167 5.28 10.22 18.63; H168 7.54 9.38 17.93", "the path's end": "Si11 8.38 7.67 14.86; Si12 10.78 7.69 14.94; P23 7.85 5.76 13.64; Si27 7.79 9.62 13.72; H159 5.78 3.81 18.06; Ge161 7.27 7.28 16.93; Ge162 5.96 2.32 17.82; H163 5.83 2.03 16.32; H164 7.34 1.89 18.29; H165 4.88 1.55 18.57; H166 6.01 6.46 16.65; H167 8.15 6.49 17.90; H168 6.87 8.60 17.58"}, "notes_on_the_results": {"doubts": ["The program warned of the electronic state or energy of the saddle (unconfirmed state)."]}, "run_times": ["relaxations with the learned potential PET-MAD and D3(BJ) (160 atoms): 26 s on 8 vCPUs (AMD EPYC).", "search for the step's paths with the learned potential PET-MAD and D3(BJ) (168 atoms): 5,335 s on 16 vCPUs (AMD EPYC).", "r²SCAN+rVV10 relaxation in our DFT code, with the learned potential PET-MAD choosing the steps, 5 runs (160 to 168 atoms): 218 to 356 s each on 16 vCPUs (AMD EPYC).", "r²SCAN+rVV10 single point in our DFT code, with a search for lower electronic states, 8 runs (160 to 168 atoms): 201 to 634 s each on 16 vCPUs (AMD EPYC).", "r²SCAN+rVV10 relaxation of a molecule in our DFT code, with the learned potential PET-MAD choosing the steps, 2 runs (5 to 8 atoms): 21 to 28 s each on 8 vCPUs (AMD EPYC).", "r²SCAN+rVV10 single point of a molecule in our DFT code, with a search for lower electronic states, 2 runs (5 to 8 atoms): 20 to 33 s each on 8 vCPUs (AMD EPYC).", "r²SCAN+rVV10 search for saddles and their ends in our DFT code, with the learned potential PET-MAD choosing the steps (168 atoms): 11,537 s on 16 vCPUs (AMD EPYC).", "rev-vdW-DF2 single point of a molecule in our DFT code, with a search for lower electronic states, 2 runs (5 to 8 atoms): 14 to 20 s each on 8 vCPUs (AMD EPYC).", "RPBE single point of a molecule in our DFT code, with a search for lower electronic states, 2 runs (5 to 8 atoms): 6 to 11 s each on 8 vCPUs (AMD EPYC).", "HSE06-D3(BJ) single point of a molecule in our DFT code, with a search for lower electronic states, 2 runs (5 to 8 atoms): 18 to 25 s each on 8 vCPUs (AMD EPYC).", "rev-vdW-DF2 single point in our DFT code, with a search for lower electronic states (160 atoms): 152 s on 16 vCPUs (AMD EPYC).", "RPBE single point in our DFT code, with a search for lower electronic states (160 atoms): 157 s on 16 vCPUs (AMD EPYC).", "HSE06-D3(BJ) single point in our DFT code, with a search for lower electronic states (160 atoms): 24 s on one H100.", "rev-vdW-DF2 single points on 4 structures in our DFT code, with a search for lower electronic states (168 atoms): 877 s on 16 vCPUs (AMD EPYC).", "RPBE single points on 4 structures in our DFT code, with a search for lower electronic states (168 atoms): 818 s on 16 vCPUs (AMD EPYC).", "HSE06-D3(BJ) single points on 4 structures in our DFT code, with a search for lower electronic states (168 atoms): 80 s on one H200.", "r²SCAN+rVV10 force constants by finite differences in our DFT code, 5 runs (160 to 168 atoms): 1,569 to 3,627 s each on 16 vCPUs (AMD EPYC, Intel Xeon).", "r²SCAN+rVV10 force constants by finite differences in our DFT code, 2 runs (5 to 8 atoms): 102 to 106 s each on 8 vCPUs (AMD EPYC)."]}